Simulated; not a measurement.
{"formula": "CsSmSiS4", "space_group": "P2_12_12_1", "property": "self-trapping of a carrier as a small polaron", "of": {"carrier": "electron"}, "method": {"name": "r²SCAN+rVV10 supercell at one k-point, searched from several distortions in PBEsol, with the carrier's self-interaction avoided by taking its energy from an orbital of the distorted, neutral cell and its forces from a run with a twentieth of it, and corrected for the cell's size", "program": "VASP 6.6.1, with our DFT code for the permittivities, and pydefect 0.10.1 for the correction", "known_error": "In 34 cases in oxides and halides, of which only three were free holes, it agreed with measurement on whether a carrier traps itself."}, "notes": ["The 4f shell of Sm is frozen, so the electron can't go into it here. If it does in the real crystal, it is trapped more deeply.", "The remaining notes are on the crystal's structure and ground state.", "Sm is calculated as trivalent, with its 4f electrons held in the core, so their moment and levels are left out. Its PAW file is pslibrary's, regenerated with an added f projector that was set by agreement with VASP.", "Sm's empty 4f level may really lie below the conduction band, and narrow the gap.", "The gap in r²SCAN+rVV10 is usually too narrow, unless a real 4f level lies inside it."], "caution": "Some of these results are doubtful; see the notes after them.", "values": {"trapping_energy_eV": null}, "structure": {"cell": {"a": 6.378, "b": 6.708, "c": 17.629}, "sites": [["Cs", "4a", -0.0032, 0.0098, 0.0325], ["Sm", "4a", 0.2069, 0.5164, 0.728], ["Si", "4a", 0.2109, 0.0182, 0.3353], ["S", "4a", 0.0517, 0.5147, 0.0933], ["S", "4a", 0.0698, 0.7489, 0.8564], ["S", "4a", 0.1061, 0.246, 0.8482], ["S", "4a", 0.1181, 0.0651, 0.221]], "relaxed_in": "r²SCAN+rVV10", "starting_structure": "a measured one from the Crystallography Open Database"}, "ground_state": {"method": "r²SCAN+rVV10", "program": "our DFT code", "energy_above_hull_meV_per_atom": 0, "magnetic_order_without_4f_moments": "none"}, "notes_on_the_results": {"notes": ["The supercell has 112 atoms, and its images lie 13.4 Å apart. In that cell, at one mean-value k-point, away from Γ, VASP relaxed one starting distortion with PBEsol, and then with r²SCAN+rVV10 the lowest that stayed localised. In r²SCAN+rVV10, at that k-point, the undistorted cell's lowest empty orbital is 81% on Sm, 12% on S and 6% on Si, counting only what lies within spheres about the atoms, which would miss much of it if it is s-like. The electron's level is the energy of the lowest empty orbital of the distorted, neutral cell.", "The numbers below aren't settled, and the electron may not be trapped at all, since it is spread over many atoms, and bound only by the correction for the cell's size.", "A localised electron gains under 0.01 eV over a free one at the conduction-band bottom, which is too little to tell whether it traps itself. Its level lies 0.42 eV below that edge, and the distortion costs 0.42 eV of that. In this small cell the electron is on the verge of spreading out, so these numbers are for the lowest-energy structure in which it stayed localised. The true polaron may be a little wider, with a slightly different energy, and its level's depth is less certain than usual.", "24% of its orbital is on one Sm, with 56% in all on seven more Sm, up to 6.7 Å away. The first Sm's 7 bonds to S, of 2.83 to 3.03 Å, lengthen by between 0.05 and 0.10 Å.", "These energies already include pydefect's correction for the cell's small size, mostly for the ions' polarisation beyond it. It lowers the electron's energy by 0.17 eV and deepens its level by 0.33 eV, but those parts depend on the supercell, and only the totals belong to the crystal. The correction uses a high-frequency permittivity of 3.8 to 4.7 by axis, and a static permittivity of 6.3 to 11.0 by axis.", "Hopping barrier: not settled, since at a hop's midpoint the carrier spreads too far for this cell to show whether it is still bound."]}, "run_times": {"this_property": ["Our DFT code, r²SCAN single point, 2 runs (28 atoms): 24 s (12 k-points) and 89 s (60 k-points) on 4 vCPUs (Intel Xeon).", "Our DFT code, r²SCAN single point with band energies, 2 runs (28 atoms, 12 k-points): 26 s (bands at 13 k-points) and 42 s (bands at 34 k-points) on 4 vCPUs (AMD EPYC).", "Our DFT code, r²SCAN DFPT Γ-point phonons, permittivity and Born charges with their ground state (28 atoms, 12 k-points, 72-point k-mesh for the field's response in a reduced basis): 9.1 min on 16 vCPUs (AMD EPYC).", "pydefect, finite-size charge corrections, 2 runs: 3 to 4 s each on 4 vCPUs."]}}